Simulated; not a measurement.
{"material": "AuSb₂ on InAlAs₂(001)", "family": "metallic compounds on III–V and II–VI semiconductors", "design": {"semiconductor": "InAlAs2", "face": "(001)", "contact": "AuSb2"}, "name": "AuSb₂ on InAlAs₂(001)", "semiconductor": "InAlAs2", "semiconductor_face": "(001)", "contact": "AuSb2", "contact_structure": "relaxed from COD 9016730", "contact_space_group": "Pa-3", "spin": "none, so any magnetic order is left out", "terminating_element": null, "segregated_element": null, "method": "Periodic cells of alternating semiconductor and contact, each with two interfaces and its own orientation of the contact, which takes the strain. The learned potential PET-MAD chose each cell's endings and arrangement. Our DFT code then relaxed all but the semiconductor's middle in r²SCAN (PAW, 480 eV). A barrier joins r²SCAN's Fermi level to the bulk's HSE06 band edges through the electrostatic potential in that middle, with spin–orbit coupling in the valence edge. It and the interface energy are means of the cell's two interfaces. The interface energy is against the bulk semiconductor and the strained contact, whose strain energy is the learned potential's, at the chemical potentials given, which are in the middle of any range that is left free, and against the pure element for any added atoms. That with no reservoir has each cell at the potentials that favour it least, of those that the two crystals allow with the difference between the two mixed elements held as given. A relaxation has settled once its forces are under 0.12 eV/Å and the next step promises under 0.03 eV, or once they are under 0.35 eV/Å and two steps have gained under 0.03 eV.", "check_against_measurements": {"summary": "This method failed its comparison with measurements on such contacts. Against 47 published barriers of cleanly laid contacts on III–V crystals, nearly all pure metals and two on an antimony-covered face, it was 0.30 eV off (root mean square), and 0.19 eV too low on average. The difference between two contacts on one crystal was 0.22 eV off, which is worse than the 0.17 eV of predicting none, though the difference between two semiconductors under one metal did beat that. These compounds, the ordered alloys and interface energies are unchecked. So these values are this method's, and aren't known to be a real contact's.", "properties": {}}, "notes": ["with one cell, the barrier is that of the arrangement found, and another search could give a different one", "arsenic's chemical potential is against its layers as r²SCAN relaxed them, which lie much further apart than in grey arsenic", "every interface is clean and at 0 K; the search lets the outer 3 to 4 Å of each crystal mix, which for a reactive metal can take up most or all of the contact, as that may be only 11 Å thick", "the search is short and can miss the lowest arrangement, and the barriers have no image lowering or band bending", "the k-mesh is shifted to leave out the zone's centre, so states at a band's very edge aren't sampled; a negative barrier means that the Fermi level lies in the band, and its size is rough", "VASP supplied the band edges' small steps from the k-mesh to the true extrema, and the spin–orbit shift", "the two mixed elements' chemical potentials differ as the energies of formation of InAs and AlAs do, or as nearly as the contact allows", "InAlAs₂ is an ordered crystal, which stands for the alloy with equal parts"], "caution": "Some of these results are doubtful; see the notes after them.", "electron_barrier_eV": 0.79, "hole_barrier_eV": 0.57, "hse06_band_gap_eV": 1.36, "interface_energy_J_per_m2": 0.57, "interface_energy_with_no_reservoir_J_per_m2": 0.75, "values_are": "means over the cells", "cells_without_a_result": 0, "barrier_standard_error_eV": 0.19, "barrier_standard_error_is": "from the difference between a cell's two interfaces", "chemical_potentials_against_the_elements_eV": {"In": -0.37, "Al": -0.85, "As": -0.37, "Au": -0.09, "Sb": -0.04}, "cells": [{"contact_face": "(100)", "contact_strains_percent": [-2.5, -2.5], "area_angstrom2": 86.3, "formula": "Al20As40Au20In25Sb40", "electron_barrier_eV": 0.79, "hole_barrier_eV": 0.57, "interface_energy_J_per_m2": 0.57, "rough_electron_barriers_at_the_semiconductors_upper_and_lower_faces_from_the_field_in_its_middle_eV": [0.98, 0.6], "k_mesh": [4, 4, 1], "largest_force_eV_per_angstrom": 0.036, "relaxation_settled": true, "thickest_mixed_layer_angstrom": 0.0, "contact_atoms": 60, "contact_atoms_over_3.6_angstrom_from_the_semiconductors": 47, "structure_from_the_learned_potential": {"lattice_angstrom": [[4.156, 8.311, 0.0], [-8.311, 4.156, 0.0], [0.101, -2.82, 43.363]], "species": ["Sb", "Sb", "Sb", "Sb", "Au", "Au", "Au", "Au", "Sb", "Sb", "Sb", "Sb", "In", "In", "In", "In", "In", "As", "As", "As", "As", "As", "Al", "Al", "Al", "Al", "Al", "As", "As", "As", "As", "As", "In", "In", "In", "In", "In", "As", "As", "As", "As", "As", "Al", "Al", "Al", "Al", "Al", "As", "As", "As", "As", "As", "In", "In", "In", "In", "In", "As", "As", "As", "As", "As", "Al", "Al", "Al", "Al", "Al", "As", "As", "As", "As", "As", "In", "In", "In", "In", "In", "As", "As", "As", "As", "As", "Al", "Al", "Al", "Al", "Al", "As", "As", "As", "As", "As", "In", "In", "In", "In", "In", "Sb", "Sb", "Sb", "Sb", "Au", "Au", "Au", "Au", "Sb", "Sb", "Sb", "Sb", "Sb", "Sb", "Sb", "Sb", "Au", "Au", "Au", "Au", "Sb", "Sb", "Sb", "Sb", "Sb", "Sb", "Sb", "Sb", "Au", "Au", "Au", "Au", "Sb", "Sb", "Sb", "Sb", "Sb", "Sb", "Sb", "Sb", "Au", "Au", "Au", "Au", "Sb", "Sb", "Sb", "Sb"], "cartesian_positions_angstrom": [[-5.148, 2.759, -14.085], [-1.568, 7.407, -14.017], [1.091, 4.771, -13.924], [-7.738, 5.325, -13.9], [0.554, 8.949, -13.415], [-3.586, 11.012, -13.147], [-5.635, 6.826, -13.012], [-1.609, 4.888, -13.03], [2.112, 6.952, -12.42], [-1.677, 2.253, -12.492], [-3.435, 8.39, -12.155], [-4.382, 4.595, -12.014], [-2.182, 10.82, -10.57], [-2.06, 6.279, -10.481], [-6.169, 6.982, -10.227], [2.078, 5.67, -9.928], [-2.019, 2.018, -9.761], [-0.186, 10.363, -8.687], [-4.106, 6.237, -8.695], [-0.107, 6.234, -8.634], [-4.04, 10.431, -8.623], [0.196, 2.061, -8.514], [-4.178, 4.171, -7.317], [-4.075, 8.306, -7.297], [0.025, -0.037, -7.197], [-0.028, 4.18, -7.209], [-0.043, 8.307, -7.272], [-6.204, 4.151, -5.892], [-6.198, 8.33, -5.943], [2.057, 8.316, -5.931], [-2.12, 4.146, -5.913], [-2.067, 8.307, -5.882], [-2.078, 10.389, -4.298], [-6.233, 6.233, -4.298], [2.078, 6.233, -4.298], [-2.078, 2.078, -4.298], [-2.078, 6.233, -4.298], [-4.156, 2.078, -2.695], [-4.156, 6.233, -2.695], [-4.156, 10.389, -2.695], [0.0, 2.078, -2.695], [0.0, 6.233, -2.695], [-4.156, 4.156, -1.348], [-4.156, 8.311, -1.348], [0.0, 0.0, -1.348], [0.0, 4.156, -1.348], [0.0, 8.311, -1.348], [-6.233, 4.156, 0.0], [-6.233, 8.311, 0.0], [2.078, 8.311, 0.0], [-2.078, 4.156, 0.0], [-2.078, 8.311, 0.0], [-2.078, 10.389, 1.603], [-6.233, 6.233, 1.603], [2.078, 6.233, 1.603], [-2.078, 2.078, 1.603], [-2.078, 6.233, 1.603], [-4.156, 2.078, 3.206], [-4.156, 6.233, 3.206], [-4.156, 10.389, 3.206], [0.0, 2.078, 3.206], [0.0, 6.233, 3.206], [-4.156, 4.156, 4.554], [-4.156, 8.311, 4.554], [0.0, 0.0, 4.554], [0.0, 4.156, 4.554], [0.0, 8.311, 4.554], [-6.23, 4.148, 5.901], [-6.237, 8.291, 5.9], [2.08, 8.309, 5.892], [-2.077, 4.151, 5.912], [-2.08, 8.299, 5.893], [2.064, 6.225, 7.49], [-2.077, 10.373, 7.505], [-2.064, 2.064, 7.519], [-2.086, 6.237, 7.523], [-6.238, 6.216, 7.524], [0.002, 10.286, 9.098], [-4.172, 10.431, 9.093], [-4.162, 6.272, 9.128], [0.009, 6.202, 9.12], [0.007, 2.049, 9.154], [-4.152, 4.103, 10.34], [-4.161, 8.398, 10.466], [0.015, 4.138, 10.485], [4.104, 8.292, 10.532], [0.016, 8.228, 10.532], [-2.104, 4.035, 11.706], [-6.207, 4.129, 11.721], [-2.096, 8.294, 11.832], [2.083, 4.265, 11.87], [2.065, 8.263, 11.994], [-5.584, 6.237, 13.14], [-2.753, 6.104, 13.202], [-1.329, 10.427, 13.276], [-2.573, 2.098, 13.51], [2.116, 6.219, 13.719], [-3.571, 10.557, 15.27], [-0.932, 8.133, 15.411], [-1.42, 4.7, 15.418], [-7.104, 5.98, 15.491], [-1.461, 2.003, 16.126], [0.769, 6.122, 16.258], [-5.67, 3.896, 16.43], [-3.452, 8.128, 16.455], [2.863, 7.703, 17.051], [-6.096, 8.09, 17.084], [0.113, 10.161, 17.134], [-3.492, 5.513, 17.173], [-0.329, 6.661, 18.82], [-6.584, 4.554, 19.011], [-2.983, 9.244, 18.994], [-0.922, 2.986, 18.823], [-0.364, 9.26, 19.793], [-6.613, 7.191, 19.743], [-2.435, 5.101, 19.755], [-4.547, 11.343, 19.805], [-4.531, 3.547, 20.715], [1.657, 5.633, 20.604], [2.253, 9.307, 20.625], [-3.995, 7.187, 20.686], [-0.872, 8.217, 22.357], [-7.096, 6.128, 22.34], [-3.516, 10.796, 22.402], [-1.438, 4.579, 22.34], [0.696, 6.112, 23.196], [-5.565, 4.03, 23.293], [-3.479, 8.186, 23.281], [-1.398, 1.969, 23.227], [0.146, 10.223, 24.131], [-6.108, 8.147, 24.122], [2.779, 7.679, 24.143], [-3.436, 5.57, 24.144], [-0.35, 6.624, 25.763], [-6.528, 4.495, 25.901], [-2.981, 9.182, 25.872], [-0.892, 2.944, 25.839], [-0.342, 9.226, 26.704], [-6.59, 7.085, 26.731], [-2.427, 5.046, 26.718], [-4.496, 11.303, 26.76], [-4.53, 3.511, 27.69], [1.703, 5.566, 27.42], [2.264, 9.282, 27.633], [-3.976, 7.134, 27.61]]}, "structure_relaxed_in_r2scan": {"lattice_angstrom": [[4.156, 8.311, 0.0], [-8.311, 4.156, 0.0], [0.097, -2.814, 43.343]], "species": ["Sb", "Sb", "Sb", "Sb", "Au", "Au", "Au", "Au", "Sb", "Sb", "Sb", "Sb", "In", "In", "In", "In", "In", "As", "As", "As", "As", "As", "Al", "Al", "Al", "Al", "Al", "As", "As", "As", "As", "As", "In", "In", "In", "In", "In", "As", "As", "As", "As", "As", "Al", "Al", "Al", "Al", "Al", "As", "As", "As", "As", "As", "In", "In", "In", "In", "In", "As", "As", "As", "As", "As", "Al", "Al", "Al", "Al", "Al", "As", "As", "As", "As", "As", "In", "In", "In", "In", "In", "As", "As", "As", "As", "As", "Al", "Al", "Al", "Al", "Al", "As", "As", "As", "As", "As", "In", "In", "In", "In", "In", "Sb", "Sb", "Sb", "Sb", "Au", "Au", "Au", "Au", "Sb", "Sb", "Sb", "Sb", "Sb", "Sb", "Sb", "Sb", "Au", "Au", "Au", "Au", "Sb", "Sb", "Sb", "Sb", "Sb", "Sb", "Sb", "Sb", "Au", "Au", "Au", "Au", "Sb", "Sb", "Sb", "Sb", "Sb", "Sb", "Sb", "Sb", "Au", "Au", "Au", "Au", "Sb", "Sb", "Sb", "Sb"], "cartesian_positions_angstrom": [[-5.139, 2.743, -14.058], [-1.554, 7.416, -14.018], [1.114, 4.779, -13.915], [-7.76, 5.332, -13.916], [0.555, 8.956, -13.37], [-3.573, 11.01, -13.161], [-5.628, 6.824, -13.01], [-1.582, 4.904, -13.041], [2.126, 6.959, -12.406], [-1.658, 2.282, -12.501], [-3.425, 8.4, -12.155], [-4.42, 4.589, -11.988], [-2.213, 10.892, -10.56], [-2.057, 6.265, -10.515], [-6.162, 7.01, -10.24], [2.061, 5.688, -9.908], [-2.038, 1.993, -9.766], [-0.207, 10.358, -8.686], [-4.097, 6.225, -8.695], [-0.135, 6.232, -8.62], [-4.048, 10.437, -8.604], [0.193, 2.052, -8.526], [-4.177, 4.163, -7.314], [-4.073, 8.296, -7.303], [0.019, -0.027, -7.193], [-0.035, 4.169, -7.218], [-0.041, 8.306, -7.265], [-6.206, 4.154, -5.888], [-6.2, 8.326, -5.944], [2.054, 8.315, -5.92], [-2.12, 4.143, -5.907], [-2.069, 8.308, -5.876], [-2.078, 10.389, -4.298], [-6.233, 6.233, -4.298], [2.078, 6.233, -4.298], [-2.078, 2.078, -4.298], [-2.078, 6.233, -4.298], [-4.156, 2.078, -2.695], [-4.156, 6.233, -2.695], [-4.156, 10.389, -2.695], [0.0, 2.078, -2.695], [0.0, 6.233, -2.695], [-4.156, 4.156, -1.348], [-4.156, 8.311, -1.348], [0.0, 0.0, -1.348], [0.0, 4.156, -1.348], [0.0, 8.311, -1.348], [-6.233, 4.156, 0.0], [-6.233, 8.311, 0.0], [2.078, 8.311, 0.0], [-2.078, 4.156, 0.0], [-2.078, 8.311, 0.0], [-2.078, 10.389, 1.603], [-6.233, 6.233, 1.603], [2.078, 6.233, 1.603], [-2.078, 2.078, 1.603], [-2.078, 6.233, 1.603], [-4.156, 2.078, 3.206], [-4.156, 6.233, 3.206], [-4.156, 10.389, 3.206], [0.0, 2.078, 3.206], [0.0, 6.233, 3.206], [-4.156, 4.156, 4.554], [-4.156, 8.311, 4.554], [0.0, 0.0, 4.554], [0.0, 4.156, 4.554], [0.0, 8.311, 4.554], [-6.23, 4.149, 5.902], [-6.237, 8.293, 5.9], [2.081, 8.309, 5.892], [-2.078, 4.154, 5.913], [-2.082, 8.303, 5.892], [2.067, 6.225, 7.489], [-2.076, 10.374, 7.501], [-2.062, 2.064, 7.515], [-2.085, 6.242, 7.519], [-6.234, 6.217, 7.523], [0.004, 10.287, 9.086], [-4.171, 10.432, 9.083], [-4.159, 6.272, 9.123], [0.007, 6.199, 9.105], [0.005, 2.05, 9.144], [-4.152, 4.099, 10.339], [-4.159, 8.4, 10.464], [0.008, 4.138, 10.477], [4.105, 8.292, 10.524], [0.011, 8.224, 10.517], [-2.109, 4.054, 11.71], [-6.206, 4.132, 11.712], [-2.087, 8.315, 11.824], [2.073, 4.269, 11.854], [2.06, 8.259, 11.987], [-5.571, 6.246, 13.139], [-2.76, 6.135, 13.221], [-1.335, 10.448, 13.29], [-2.583, 2.098, 13.499], [2.154, 6.207, 13.722], [-3.597, 10.543, 15.258], [-0.92, 8.107, 15.416], [-1.394, 4.678, 15.403], [-7.108, 5.961, 15.492], [-1.469, 1.989, 16.142], [0.763, 6.122, 16.279], [-5.652, 3.9, 16.426], [-3.449, 8.126, 16.465], [2.868, 7.699, 17.047], [-6.096, 8.086, 17.064], [0.091, 10.153, 17.116], [-3.463, 5.514, 17.146], [-0.312, 6.676, 18.866], [-6.576, 4.552, 19.009], [-2.992, 9.234, 19.008], [-0.935, 2.997, 18.821], [-0.353, 9.278, 19.782], [-6.624, 7.188, 19.745], [-2.44, 5.107, 19.732], [-4.531, 11.341, 19.828], [-4.548, 3.546, 20.722], [1.667, 5.621, 20.6], [2.267, 9.305, 20.604], [-3.996, 7.177, 20.685], [-0.869, 8.241, 22.348], [-7.08, 6.143, 22.352], [-3.502, 10.782, 22.41], [-1.453, 4.59, 22.33], [0.686, 6.131, 23.169], [-5.577, 4.038, 23.309], [-3.479, 8.188, 23.288], [-1.399, 1.978, 23.188], [0.151, 10.245, 24.138], [-6.109, 8.183, 24.092], [2.775, 7.69, 24.1], [-3.441, 5.58, 24.13], [-0.321, 6.626, 25.754], [-6.528, 4.498, 25.914], [-2.992, 9.176, 25.888], [-0.894, 2.956, 25.802], [-0.346, 9.214, 26.72], [-6.58, 7.096, 26.692], [-2.418, 5.05, 26.703], [-4.518, 11.303, 26.698], [-4.537, 3.5, 27.671], [1.708, 5.564, 27.419], [2.289, 9.296, 27.593], [-3.977, 7.119, 27.603]]}}], "notes_on_the_results": {"notes": ["the search could add or remove atoms at the chemical potentials given, as if from a reservoir, and the interface energy includes what that gained; had the two crystals been their only source, with pure elements left over or the alloy's proportions shifted, the same cells would give 0.75 J/m², or less if those elements reacted in turn", "along (001) this ordered alloy is a stack of pure planes, and the search tried only three of each face's four endings, so which parent compound's layer meets the contact, and a surplus of up to a plane, may come from that limit or from only a slight preference"]}, "run_times": ["structure search with the learned potential PET-MAD (145 atoms): 785 s on 16 vCPUs (AMD EPYC).", "r²SCAN relaxation in our DFT code (145 atoms): 236 s on 16 vCPUs (AMD EPYC).", "r²SCAN single point in our DFT code (145 atoms): 556 s on 60 vCPUs (Intel Xeon)."]}